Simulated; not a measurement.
{"material": "amorphous SiO₂/largely crystalline HfO₂ with an oxide layer of 50% V and 50% Y, at 3.6×10¹⁴ cations/cm²", "family": "thinner and thicker dipole layers between amorphous silica and largely crystalline hafnia", "design": {"dopant": "V", "codopant": "Y", "share": 50, "cations": 4}, "added_cations_1e14_per_cm2": {"V": 1.81, "Y": 1.81}, "method": "Learned potentials made this structure. NEP89 quenched the two films, and PET-MAD relaxed them, and then, with every mass set to 25 u, melted the middle of the stack at 5000 K, held it at 3200 K for 4.5 ps, cooled it to 1400 K in 9 ps and then to 100 K, and relaxed it. r²SCAN at 500 eV (PAW, Γ point, dipole correction) then relaxed it for up to 12 steps, towards 0.12 eV/Å. Atoms tagged 0 stayed where the potentials put them, and those tagged 2 moved as one body. The undoped stacks' and crystalline oxides' values were calculated beforehand in the DFT code, with the same PAW files. A threshold shift is the vacuum step of a blank, which is the same stack with a layer of HfO₂, less this stack's. The blank's layer has as many cations as this one. What HSE06 adds to the blank is taken from a blank with eight. No cell was tested for whether bonds still join the silica to the hafnia.", "check_against_measurements": "At this dose the method failed its check. With La, Al and Y, mean shifts from the blank were 0.165 V off, where predicting no shift gives 0.166, though the three came out in the measured order. From the stack with no layer, which wasn't the check's zero, they were 0.05 V off. The measured values were interpolated or scaled from other doses, and the other elements and quantities are unchecked at this one. No measured shift was compared for V. Measured with Y alone, in other stacks: −0.14 V for 0.1 nm of its oxide, and −0.22 V for 0.7 nm (Zheng et al., IEEE Transactions on Electron Devices, 2022).", "limits": "There is no silicon channel, gate metal or fixed charge, and the layer was put at the interface by hand. The potentials have no explicit long-range electrostatics. PET-MAD's energies favour large dipoles more than r²SCAN's do, so it probably exaggerates differences between layers. The slab's free faces can set its gap. The melt's height is fixed by an assumed volume for each oxide, which the added thickness mostly repeats.", "note": "This is one small glass. Its step scatters from glass to glass by 0.6 to 1.2 V, depending on the layer, so only the mean of many is a prediction. A state's shares are as the DFT code divides it among the atoms, and another division would give other shares.", "zero_of_the_shifts": "The blank only adds HfO₂ to HfO₂, which should shift nothing, yet its vacuum step lies 0.21 ± 0.05 V from that of the stack with no layer, for an unknown cause. So the zero of these shifts is unsure by about that much, and those from the blank were mostly more negative than the measured ones. This layer's mean shift is negative from the blank and positive from the stack with no layer, so the calculation doesn't show which way it moves a threshold.", "threshold_shift_of_all_cells_V": {"mean": -0.202, "standard_error": 0.075, "cells": 128, "mean_from_the_stack_with_no_layer": 0.011}, "r2SCAN": {"vacuum_step_hafnia_less_silica_eV": -0.345, "slab_gap_eV": 1.817, "highest_filled_state_shares": {"O": 0.96, "Si": 0.0, "Hf": 0.04, "Y": 0.0, "V": 0.0}, "lowest_empty_state_shares": {"O": 0.26, "Si": 0.02, "Hf": 0.0, "Y": 0.0, "V": 0.71}, "threshold_shift_V": -1.971, "largest_force_left_eV_per_angstrom": 0.052, "dopants": {"V": {"effective_coordination_number": 3.72, "oxygen_bond_angstrom": 1.724, "share_of_its_oxygens_on_Si": 0.44, "share_of_its_oxygens_on_Hf": 0.33}, "Y": {"effective_coordination_number": 4.56, "oxygen_bond_angstrom": 2.226, "share_of_its_oxygens_on_Si": 0.3, "share_of_its_oxygens_on_Hf": 0.8}}, "Si_O_Si_bridges": 43, "oxygens_on_one_Si": 10, "O_O_bonds": 0}, "structure_from_the_learned_potentials": {"cell_angstrom": [10.5, 10.5, 28.0], "elements": "O O Si O Si O O O O O Si Si O O O O O O O Si O O Si O O O O O Si O O O O Si O Si O Si O O Si O O O Si O O O Si O Si Si Si Si Si O O O O O O O O O Si Si Si Si O Si O Si Hf O O O Hf Hf O O O O O O Hf Hf O O O O O O O O O O O O O O O Hf Hf O O Hf Hf O O Hf Hf O O O Hf O O Hf Hf Hf O Hf O O O O O Hf O O Hf Hf O Hf O O O O Hf Hf O O Hf Hf O Y O V O O O O O V Y O", "tags": "000100110111100000111011001101010000010101100100101111111100111110000000112212212121222121111221222222112111122221221122112121122211211112121112111111111111", "positions_angstrom": [[3.497, 2.172, 6.224], [4.709, 10.22, 8.551], [0.591, 2.062, 8.586], [7.473, 2.597, 9.199], [2.102, 1.363, 6.234], [1.678, 7.81, 5.126], [0.816, 2.214, 10.142], [4.635, 4.563, 12.861], [9.574, 1.588, 8.242], [8.303, 0.498, 10.541], [6.901, 4.005, 9.707], [9.491, 5.085, 11.347], [5.528, 3.906, 10.565], [1.025, 2.388, 5.568], [9.637, 4.157, 6.317], [4.038, 8.484, 5.778], [7.383, 0.137, 8.193], [5.687, 0.768, 6.384], [5.134, 7.995, 10.483], [4.214, 4.489, 11.298], [10.236, 5.818, 10.093], [10.448, 8.305, 8.859], [4.501, 0.973, 9.573], [5.69, 1.105, 10.634], [1.365, 6.654, 7.506], [8.922, 6.267, 7.937], [8.684, 7.848, 10.375], [2.412, 7.891, 9.753], [2.509, 8.99, 5.884], [9.063, 8.718, 12.768], [2.26, 10.498, 5.358], [2.812, 3.642, 11.205], [4.19, 7.248, 8.154], [8.236, 1.189, 9.061], [9.948, 6.637, 5.591], [6.011, 10.142, 7.525], [7.526, 5.428, 5.897], [3.916, 7.245, 9.74], [5.747, 3.474, 6.298], [2.347, 9.925, 13.072], [4.978, 2.168, 6.838], [8.079, 4.569, 10.701], [0.123, 4.001, 11.872], [4.911, 2.234, 8.481], [9.001, 5.64, 6.445], [6.82, 7.136, 12.572], [5.216, 6.1, 6.258], [1.629, 1.094, 7.782], [1.336, 3.032, 11.418], [0.963, 3.523, 7.945], [5.689, 8.164, 12.005], [9.486, 6.998, 9.247], [2.022, 0.275, 11.722], [4.073, 4.637, 14.383], [8.309, 7.284, 13.201], [3.807, 5.837, 10.515], [4.441, 8.03, 12.996], [2.947, 3.475, 14.826], [6.573, 4.87, 8.351], [2.074, 9.091, 7.436], [1.572, 1.755, 12.462], [3.16, 0.651, 10.545], [7.237, 1.444, 12.713], [0.636, 10.182, 11.068], [6.93, 0.5, 11.464], [6.244, 4.941, 6.744], [4.938, 7.596, 6.786], [1.471, 7.997, 8.432], [6.199, 8.6, 7.058], [1.042, 6.544, 5.907], [1.518, 5.007, 5.624], [0.704, 3.779, 6.343], [9.785, 4.878, 18.591], [10.474, 1.083, 16.221], [6.326, 6.559, 21.059], [9.826, 4.036, 20.869], [6.464, 0.915, 18.323], [8.075, 5.444, 21.351], [8.071, 9.323, 22.805], [3.69, 8.578, 15.612], [6.325, 4.035, 20.867], [8.796, 8.39, 17.743], [2.825, 6.559, 21.061], [8.19, 4.305, 17.219], [4.575, 5.445, 21.351], [1.074, 0.196, 21.337], [8.078, 6.884, 22.871], [8.02, 10.241, 19.278], [9.824, 1.316, 21.051], [6.92, 10.053, 14.655], [10.386, 5.866, 16.85], [10.442, 3.198, 18.01], [4.52, 0.529, 19.182], [4.572, 9.324, 22.809], [4.575, 6.884, 22.874], [5.838, 2.96, 17.853], [6.322, 9.287, 20.855], [4.573, 4.07, 22.82], [9.825, 6.562, 21.049], [4.573, 1.628, 22.866], [9.825, 9.29, 20.853], [6.326, 8.034, 22.442], [6.45, 4.981, 18.003], [4.673, 5.34, 19.152], [2.825, 9.285, 20.855], [2.762, 8.074, 14.07], [9.834, 10.368, 17.868], [2.598, 5.303, 16.941], [5.142, 4.452, 15.6], [1.074, 5.444, 21.35], [9.825, 8.032, 22.436], [1.076, 4.07, 22.822], [1.074, 1.628, 22.868], [3.134, 2.819, 18.116], [2.825, 8.033, 22.442], [2.824, 1.311, 21.05], [0.913, 7.135, 14.777], [7.22, 8.18, 18.959], [9.825, 2.778, 22.449], [6.324, 2.777, 22.447], [0.965, 0.306, 19.034], [1.393, 5.213, 15.459], [8.073, 4.07, 22.823], [7.945, 5.781, 19.246], [2.823, 4.035, 20.866], [6.385, 6.914, 17.432], [6.052, 9.356, 17.98], [4.573, 0.195, 21.335], [1.07, 6.883, 22.871], [6.324, 1.312, 21.053], [4.572, 2.485, 16.266], [2.768, 0.917, 18.389], [8.074, 1.628, 22.87], [2.864, 4.659, 18.746], [1.098, 5.464, 19.276], [0.379, 9.17, 16.63], [0.288, 3.52, 15.121], [1.073, 9.323, 22.808], [9.274, 2.739, 16.382], [8.074, 0.198, 21.336], [2.973, 1.023, 16.403], [5.061, 1.844, 14.339], [9.857, 7.626, 16.091], [2.824, 2.777, 22.445], [6.47, 9.563, 11.958], [5.78, 8.675, 15.968], [8.336, 1.308, 17.526], [10.066, 8.746, 11.33], [8.277, 7.378, 14.817], [3.081, 5.947, 14.336], [5.698, 0.818, 16.503], [9.153, 5.987, 12.657], [0.664, 7.692, 11.754], [6.668, 1.21, 14.385], [1.549, 1.637, 14.859], [7.722, 2.316, 15.102]]}, "structure_after_r2SCAN": {"cell_angstrom": [10.5, 10.5, 28.0], "elements": "O O Si O Si O O O O O Si Si O O O O O O O Si O O Si O O O O O Si O O O O Si O Si O Si O O Si O O O Si O O O Si O Si Si Si Si Si O O O O O O O O O Si Si Si Si O Si O Si Hf O O O Hf Hf O O O O O O Hf Hf O O O O O O O O O O O O O O O Hf Hf O O Hf Hf O O Hf Hf O O O Hf O O Hf Hf Hf O Hf O O O O O Hf O O Hf Hf O Hf O O O O Hf Hf O O Hf Hf O Y O V O O O O O V Y O", "tags": "000100110111100000111011001101010000010101100100101111111100111110000000112212212121222121111221222222112111122221221122112121122211211112121112111111111111", "positions_angstrom": [[3.497, 2.172, 6.224], [4.709, 10.22, 8.551], [0.591, 2.062, 8.586], [7.486, 2.606, 9.209], [2.102, 1.363, 6.234], [1.678, 7.81, 5.126], [0.79, 2.28, 10.133], [4.581, 4.884, 12.717], [9.574, 1.588, 8.242], [8.319, 0.513, 10.542], [6.904, 4.011, 9.717], [9.473, 5.133, 11.359], [5.524, 3.887, 10.556], [1.025, 2.388, 5.568], [9.637, 4.157, 6.317], [4.038, 8.484, 5.778], [7.383, 0.137, 8.193], [5.687, 0.768, 6.384], [4.923, 8.065, 10.698], [4.201, 4.545, 11.199], [10.21, 5.851, 10.094], [10.448, 8.305, 8.859], [4.513, 0.993, 9.553], [5.688, 1.083, 10.619], [1.365, 6.654, 7.506], [8.922, 6.267, 7.937], [8.616, 7.902, 10.292], [2.394, 7.923, 9.751], [2.509, 8.99, 5.884], [9.047, 8.815, 12.651], [2.26, 10.498, 5.358], [2.803, 3.694, 11.18], [4.19, 7.248, 8.154], [8.236, 1.189, 9.061], [9.948, 6.637, 5.591], [6.011, 10.142, 7.525], [7.526, 5.428, 5.897], [3.891, 7.289, 9.74], [5.747, 3.474, 6.298], [2.487, 9.977, 12.829], [4.978, 2.168, 6.838], [8.064, 4.609, 10.711], [0.117, 4.06, 11.872], [4.911, 2.234, 8.481], [9.001, 5.64, 6.445], [6.86, 7.158, 12.429], [5.216, 6.1, 6.258], [1.629, 1.094, 7.782], [1.327, 3.104, 11.394], [0.963, 3.523, 7.945], [5.715, 8.265, 12.112], [9.458, 7.017, 9.242], [2.014, 0.383, 11.601], [3.974, 5.04, 14.202], [8.307, 7.387, 13.125], [3.804, 5.799, 10.291], [4.739, 8.265, 13.389], [2.883, 3.892, 14.696], [6.573, 4.87, 8.351], [2.074, 9.091, 7.436], [1.567, 1.822, 12.426], [3.126, 0.786, 10.432], [7.212, 1.615, 12.654], [0.622, 10.294, 10.971], [6.948, 0.579, 11.488], [6.244, 4.941, 6.744], [4.938, 7.596, 6.786], [1.471, 7.997, 8.432], [6.199, 8.6, 7.058], [1.042, 6.544, 5.907], [1.518, 5.007, 5.624], [0.704, 3.779, 6.343], [9.795, 5.421, 18.46], [10.433, 1.625, 16.153], [6.31, 7.229, 20.863], [9.81, 4.706, 20.673], [6.458, 1.451, 18.142], [8.06, 6.113, 21.155], [8.056, 9.992, 22.609], [3.565, 8.946, 15.671], [6.31, 4.704, 20.672], [8.763, 8.898, 17.584], [2.809, 7.228, 20.865], [8.158, 4.806, 17.166], [4.559, 6.114, 21.155], [1.058, 0.866, 21.141], [8.063, 7.554, 22.675], [7.986, 10.778, 19.092], [9.809, 1.985, 20.855], [6.786, 10.428, 14.667], [10.342, 6.407, 16.693], [10.506, 3.789, 17.825], [4.536, 1.089, 18.986], [4.557, 9.993, 22.613], [4.56, 7.553, 22.678], [5.784, 3.532, 17.786], [6.307, 9.956, 20.66], [4.558, 4.74, 22.624], [9.81, 7.231, 20.853], [4.557, 2.298, 22.67], [9.81, 9.959, 20.658], [6.31, 8.703, 22.246], [6.45, 5.478, 18.072], [4.598, 5.965, 18.991], [2.809, 9.954, 20.659], [2.775, 8.398, 14.079], [9.812, 10.896, 17.737], [2.564, 5.819, 16.717], [5.058, 4.961, 15.396], [1.058, 6.114, 21.154], [9.81, 8.701, 22.24], [1.06, 4.74, 22.626], [1.059, 2.297, 22.672], [3.112, 3.374, 17.974], [2.809, 8.702, 22.246], [2.808, 1.98, 20.854], [0.866, 7.623, 14.634], [7.153, 8.776, 18.76], [9.809, 3.447, 22.253], [6.309, 3.446, 22.252], [0.94, 0.888, 18.879], [1.284, 5.689, 15.313], [8.058, 4.739, 22.628], [7.983, 6.394, 19.102], [2.808, 4.704, 20.67], [6.327, 7.371, 17.357], [6.079, 9.905, 17.638], [4.558, 0.864, 21.14], [1.054, 7.552, 22.676], [6.309, 1.981, 20.857], [4.547, 3.058, 16.144], [2.754, 1.467, 18.258], [8.059, 2.297, 22.674], [2.825, 5.24, 18.55], [1.095, 6.1, 19.082], [0.326, 9.716, 16.441], [0.222, 4.0, 14.96], [1.058, 9.992, 22.612], [9.213, 3.291, 16.253], [8.059, 0.867, 21.14], [2.998, 1.533, 16.286], [5.052, 2.346, 14.191], [9.808, 8.153, 15.944], [2.809, 3.446, 22.25], [6.536, 9.625, 11.971], [5.708, 8.823, 15.726], [8.341, 1.906, 17.447], [10.018, 8.866, 11.198], [8.207, 7.631, 14.719], [2.945, 6.31, 14.073], [5.808, 1.535, 16.304], [9.176, 6.073, 12.655], [0.588, 7.792, 11.603], [6.604, 1.608, 14.376], [1.489, 2.113, 14.813], [7.776, 2.732, 14.909]]}, "run_times": ["melt and quench of 2 cells with the learned potential PET-MAD, 64 runs (156 atoms): 1,928 to 7,287 s each on 4 vCPUs (AMD EPYC, Intel Xeon).", "r²SCAN relaxation, 128 runs (156 atoms): 80 to 894 s each on 16 vCPUs (AMD EPYC, Intel Xeon).", "HSE06 single point, 4 runs (156 atoms): 507 to 569 s each on 16 vCPUs (AMD EPYC)."]}